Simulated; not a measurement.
{"material": "MgRh on ZnO(000-1)", "family": "contacts to zinc oxide and gallium oxide", "design": {"semiconductor": "ZnO", "face": "(000-1)", "contact": "MgRh"}, "name": "MgRh on ZnO(000-1)", "semiconductor": "ZnO", "semiconductor_face": "(000-1)", "contact": "MgRh", "contact_structure": "relaxed from COD 1539836", "contact_space_group": "Pm-3m", "spin": "none, so any magnetic order is left out", "terminating_element": null, "segregated_element": null, "method": "Periodic cells of alternating semiconductor and contact, each with two interfaces and its own orientation of the contact, which takes the strain. The learned potential PET-MAD chose each cell's endings and arrangement. Our DFT code then relaxed all but the semiconductor's middle in r²SCAN (PAW, 480 eV). A barrier joins r²SCAN's Fermi level to the bulk's HSE06 band edges through the electrostatic potential in that middle, with spin–orbit coupling in the valence edge. It is the named face's, and the interface energy is the mean of that face's and the opposite one's. The interface energy is against the bulk semiconductor and the strained contact, whose strain energy is the learned potential's, at the chemical potentials given, which are in the middle of any range that is left free, and against the pure element for any added atoms. That with no reservoir has each cell at the potentials that favour it least, of those that the two crystals allow. A relaxation has settled once its forces are under 0.12 eV/Å and the next step promises under 0.03 eV, or once they are under 0.35 eV/Å and two steps have gained under 0.03 eV.", "check_against_measurements": {"summary": "This method failed its comparison with measurements on such contacts. Against published electron barriers of 28 contacts on ZnO and β-Ga₂O₃, it was 0.57 eV off (root mean square), and 0.28 eV too low on average. The difference between two contacts was 0.75 eV off, which is worse than the 0.25 eV of predicting none, as it makes barriers vary with the metal far more than measured ones do. Compounds and interface energies are unchecked. That comparison came before the search was made to favour stoichiometric faces, and a rerun of most of its cases was still worse than predicting none. The calculated gaps of ZnO and β-Ga₂O₃ are only 2.50 and 4.19 eV, against a measured 3.35 (as quoted in Allen's thesis, University of Canterbury, 2008) and 4.88 (as quoted by Mock et al., Physical Review B 96, 245205, 2017), so hole barriers are probably too low. So these values are this method's, and aren't known to be a real contact's.", "properties": {}}, "notes": ["on this polar face the barrier is rough, as the potential's slope in the semiconductor's middle is followed in a straight line to the face", "every interface is clean and at 0 K; the search lets the outer 3 to 4 Å of each crystal mix, which for a reactive metal can take up most or all of the contact, as that may be only 11 Å thick", "the search is short and can miss the lowest arrangement, and the barriers have no image lowering or band bending", "the k-mesh is shifted to leave out the zone's centre, so states at a band's very edge aren't sampled; a negative barrier means that the Fermi level lies in the band, and its size is rough", "VASP supplied the band edges' small steps from the k-mesh to the true extrema, and the spin–orbit shift", "in choosing the cells, any more or less O than a stoichiometric face has was priced at whichever end of the semiconductor's range of chemical potentials favours it least", "the search could add or remove outer atoms, so the element that meets the contact needn't be the one that usually ends this face"], "caution": "Some of these results are doubtful; see the notes after them.", "electron_barrier_eV": 0.2, "hole_barrier_eV": 2.3, "hse06_band_gap_eV": 2.5, "interface_energy_J_per_m2": -0.39, "interface_energy_with_no_reservoir_J_per_m2": 0.64, "values_are": "means over the cells", "cells_without_a_result": 0, "barrier_standard_error_eV": 0.27, "barrier_standard_error_is": "from the 0.27 eV by which such a contact's cells usually scatter", "chemical_potentials_against_the_elements_eV": {"Zn": -1.64, "O": -1.64, "Mg": -0.47, "Rh": -0.47}, "cells": [{"contact_face": "(111)", "contact_strains_percent": [-1.9, -1.9], "area_angstrom2": 63.6, "formula": "Mg35O63Rh28Zn60", "electron_barrier_eV": 0.2, "hole_barrier_eV": 2.3, "interface_energy_J_per_m2": -0.39, "rough_electron_barrier_at_the_opposite_face_eV": -0.26, "k_mesh": [4, 4, 1], "largest_force_eV_per_angstrom": 0.049, "relaxation_settled": true, "thickest_mixed_layer_angstrom": 2.6, "contact_atoms": 63, "contact_atoms_over_3.6_angstrom_from_the_semiconductors": 39, "structure_from_the_learned_potential": {"lattice_angstrom": [[6.478, 5.61, 0.0], [-8.097, 2.805, 0.0], [-3.4, 2.476, 37.59]], "species": ["Rh", "Rh", "Rh", "Rh", "Mg", "Mg", "Mg", "Mg", "Rh", "Rh", "Rh", "Rh", "Zn", "Mg", "Mg", "Zn", "Zn", "Mg", "Zn", "O", "O", "O", "O", "O", "O", "Mg", "Mg", "O", "Zn", "Mg", "Zn", "Zn", "Zn", "O", "O", "O", "O", "O", "Zn", "O", "O", "Zn", "Zn", "Zn", "Zn", "Zn", "Zn", "Zn", "Zn", "Zn", "Zn", "O", "O", "O", "O", "O", "O", "O", "Zn", "Zn", "Zn", "Zn", "Zn", "Zn", "Zn", "O", "O", "O", "O", "O", "O", "O", "Zn", "Zn", "Zn", "Zn", "Zn", "Zn", "Zn", "O", "O", "O", "O", "O", "O", "O", "Zn", "Zn", "Zn", "Zn", "Zn", "Zn", "Zn", "O", "O", "O", "O", "O", "O", "O", "Zn", "Zn", "Zn", "Zn", "Zn", "Zn", "Zn", "O", "O", "O", "O", "O", "O", "O", "Zn", "Zn", "Zn", "Zn", "Zn", "Zn", "Zn", "O", "O", "O", "O", "O", "O", "O", "Zn", "Mg", "Zn", "Zn", "Zn", "Zn", "Zn", "O", "O", "O", "O", "O", "O", "O", "Mg", "Mg", "Mg", "Mg", "Rh", "Rh", "Rh", "Rh", "Mg", "Mg", "Mg", "Mg", "Rh", "Rh", "Rh", "Rh", "Mg", "Mg", "Mg", "Mg", "Rh", "Rh", "Rh", "Rh", "Mg", "Mg", "Mg", "Mg", "Rh", "Rh", "Rh", "Rh", "Mg", "Mg", "Mg", "Mg", "Rh", "Rh", "Rh", "Rh", "Mg", "Mg", "Mg", "Mg"], "cartesian_positions_angstrom": [[-1.516, 4.968, -15.279], [-4.709, 2.144, -15.025], [5.748, 6.349, -15.035], [2.608, 3.599, -15.152], [1.716, 1.272, -14.589], [0.876, 5.354, -14.323], [-2.224, 2.662, -14.174], [5.028, 4.027, -14.21], [-3.994, 4.392, -13.373], [0.228, 3.06, -13.074], [-0.536, 7.324, -13.298], [3.205, 6.006, -13.431], [-1.572, 5.001, -12.83], [5.533, 6.228, -12.136], [2.784, 3.651, -12.462], [-6.323, 3.885, -12.204], [0.623, 5.197, -11.529], [-4.284, 2.636, -11.171], [-1.44, 3.075, -10.948], [1.481, 6.605, -10.206], [3.106, 3.684, -10.269], [-1.633, 1.13, -10.3], [-6.25, 3.639, -10.079], [0.03, 3.989, -9.945], [-3.104, 3.679, -10.048], [-3.28, 5.519, -10.632], [3.247, 5.637, -10.217], [-1.99, 6.693, -9.906], [1.328, 2.688, -10.42], [-0.414, 7.446, -10.519], [-1.444, 1.012, -8.308], [-0.046, 3.846, -8.009], [-3.207, 3.675, -8.112], [3.277, 5.628, -7.855], [-3.305, 5.547, -7.466], [-4.829, 2.784, -7.469], [-1.594, 8.455, -7.487], [1.594, 2.815, -7.536], [-1.708, 6.546, -8.034], [-1.588, 2.782, -7.475], [-0.034, 5.698, -7.425], [3.232, 3.669, -8.129], [1.536, 6.576, -8.134], [-6.426, 3.722, -8.07], [-4.849, 2.801, -5.487], [-3.254, 5.603, -5.485], [-1.619, 2.792, -5.502], [-0.002, 5.632, -5.452], [-0.004, 0.019, -5.51], [1.616, 2.811, -5.522], [3.255, 5.621, -5.654], [-6.471, 3.75, -4.913], [3.226, 3.784, -4.954], [-3.232, 3.739, -4.898], [-1.637, 6.561, -4.906], [-1.648, 0.917, -4.934], [-0.0, 3.743, -4.913], [1.665, 6.528, -4.937], [-6.478, 3.74, -2.929], [3.239, 3.74, -2.929], [-3.239, 3.74, -2.929], [-1.619, 6.545, -2.929], [-1.619, 0.935, -2.929], [0.0, 3.74, -2.929], [1.619, 6.545, -2.929], [-4.858, 2.805, -2.296], [-3.239, 5.61, -2.296], [-1.619, 2.805, -2.296], [0.0, 5.61, -2.296], [0.0, 0.0, -2.296], [1.619, 2.805, -2.296], [3.239, 5.61, -2.296], [-4.858, 2.805, -0.316], [-3.239, 5.61, -0.316], [-1.619, 2.805, -0.316], [0.0, 5.61, -0.316], [0.0, 0.0, -0.316], [1.619, 2.805, -0.316], [3.239, 5.61, -0.316], [-6.478, 3.74, 0.316], [3.239, 3.74, 0.316], [-3.239, 3.74, 0.316], [-1.619, 6.545, 0.316], [-1.619, 0.935, 0.316], [0.0, 3.74, 0.316], [1.619, 6.545, 0.316], [-6.478, 3.74, 2.296], [3.239, 3.74, 2.296], [-3.239, 3.74, 2.296], [-1.619, 6.545, 2.296], [-1.619, 0.935, 2.296], [0.0, 3.74, 2.296], [1.619, 6.545, 2.296], [-4.858, 2.805, 2.929], [-3.239, 5.61, 2.929], [-1.619, 2.805, 2.929], [0.0, 5.61, 2.929], [0.0, 0.0, 2.929], [1.619, 2.805, 2.929], [3.239, 5.61, 2.929], [-4.848, 2.784, 4.901], [-3.241, 5.604, 4.901], [-1.626, 2.798, 4.896], [0.006, 5.621, 4.901], [0.004, -0.008, 4.895], [1.618, 2.809, 4.895], [3.219, 5.603, 4.902], [-6.467, 3.739, 5.516], [3.237, 3.735, 5.55], [-3.239, 3.735, 5.551], [-1.622, 6.54, 5.545], [-1.625, 0.922, 5.517], [-0.008, 3.744, 5.523], [1.617, 6.54, 5.595], [-6.437, 3.75, 7.466], [-1.619, 0.87, 7.469], [-0.046, 3.763, 7.475], [-1.623, 6.543, 7.511], [3.241, 3.731, 7.515], [-3.242, 3.73, 7.518], [1.616, 6.534, 7.586], [-1.622, 2.746, 8.12], [-8.054, 2.821, 8.11], [1.578, 2.822, 8.117], [-3.239, 5.601, 8.166], [3.253, 5.588, 8.196], [-4.858, 2.817, 8.199], [-0.027, 5.597, 8.202], [-1.642, 2.53, 10.037], [-7.879, 2.885, 10.035], [1.424, 2.942, 10.034], [-3.231, 5.594, 10.139], [3.254, 5.505, 10.178], [-4.778, 2.858, 10.182], [-0.107, 5.622, 10.186], [1.612, 6.531, 10.636], [-3.092, 3.705, 10.794], [-1.676, 6.676, 10.794], [-1.514, 0.728, 10.85], [3.162, 3.617, 10.808], [-6.368, 3.888, 10.86], [-0.191, 3.734, 10.88], [2.619, 2.289, 12.281], [5.487, 4.915, 12.291], [-1.725, 3.89, 12.293], [1.596, 6.507, 12.563], [0.763, 4.143, 13.405], [-6.52, 2.795, 13.406], [-2.432, 1.36, 13.428], [-3.268, 5.564, 13.7], [-0.027, 1.829, 14.294], [-0.786, 6.056, 14.339], [3.166, 4.667, 14.34], [-4.096, 3.182, 14.35], [2.407, 2.303, 15.108], [5.635, 5.088, 15.106], [-1.661, 3.705, 15.095], [1.59, 6.504, 15.218], [-3.271, 5.567, 16.221], [0.766, 4.147, 16.09], [-6.521, 2.782, 16.089], [-2.439, 1.365, 16.1], [-0.82, 6.047, 17.01], [3.191, 4.645, 16.999], [-4.093, 3.213, 17.023], [-0.025, 1.825, 17.004], [2.399, 2.299, 17.897], [-1.654, 3.699, 17.836], [5.63, 5.1, 17.884], [1.591, 6.501, 17.934], [-3.267, 5.558, 18.843], [0.761, 4.154, 18.795], [-6.513, 2.771, 18.794], [-2.45, 1.376, 18.807], [-0.019, 1.815, 19.749], [-4.107, 3.221, 19.75], [3.198, 4.636, 19.658], [-0.825, 6.058, 19.713], [2.406, 2.306, 20.647], [-1.66, 3.711, 20.497], [5.62, 5.088, 20.605], [1.598, 6.493, 20.652], [-2.441, 1.387, 21.514], [-6.516, 2.786, 21.495], [0.753, 4.141, 21.491], [-3.269, 5.554, 21.545]]}, "structure_relaxed_in_r2scan": {"lattice_angstrom": [[6.478, 5.61, 0.0], [-8.097, 2.805, 0.0], [-3.394, 2.499, 37.643]], "species": ["Rh", "Rh", "Rh", "Rh", "Mg", "Mg", "Mg", "Mg", "Rh", "Rh", "Rh", "Rh", "Zn", "Mg", "Mg", "Zn", "Zn", "Mg", "Zn", "O", "O", "O", "O", "O", "O", "Mg", "Mg", "O", "Zn", "Mg", "Zn", "Zn", "Zn", "O", "O", "O", "O", "O", "Zn", "O", "O", "Zn", "Zn", "Zn", "Zn", "Zn", "Zn", "Zn", "Zn", "Zn", "Zn", "O", "O", "O", "O", "O", "O", "O", "Zn", "Zn", "Zn", "Zn", "Zn", "Zn", "Zn", "O", "O", "O", "O", "O", "O", "O", "Zn", "Zn", "Zn", "Zn", "Zn", "Zn", "Zn", "O", "O", "O", "O", "O", "O", "O", "Zn", "Zn", "Zn", "Zn", "Zn", "Zn", "Zn", "O", "O", "O", "O", "O", "O", "O", "Zn", "Zn", "Zn", "Zn", "Zn", "Zn", "Zn", "O", "O", "O", "O", "O", "O", "O", "Zn", "Zn", "Zn", "Zn", "Zn", "Zn", "Zn", "O", "O", "O", "O", "O", "O", "O", "Zn", "Mg", "Zn", "Zn", "Zn", "Zn", "Zn", "O", "O", "O", "O", "O", "O", "O", "Mg", "Mg", "Mg", "Mg", "Rh", "Rh", "Rh", "Rh", "Mg", "Mg", "Mg", "Mg", "Rh", "Rh", "Rh", "Rh", "Mg", "Mg", "Mg", "Mg", "Rh", "Rh", "Rh", "Rh", "Mg", "Mg", "Mg", "Mg", "Rh", "Rh", "Rh", "Rh", "Mg", "Mg", "Mg", "Mg", "Rh", "Rh", "Rh", "Rh", "Mg", "Mg", "Mg", "Mg"], "cartesian_positions_angstrom": [[-1.521, 4.939, -15.316], [-4.724, 2.126, -15.073], [5.734, 6.324, -15.031], [2.613, 3.582, -15.173], [1.712, 1.257, -14.628], [0.868, 5.325, -14.369], [-2.234, 2.646, -14.201], [5.036, 3.995, -14.207], [-4.007, 4.356, -13.366], [0.228, 3.044, -13.065], [-0.509, 7.291, -13.288], [3.177, 5.982, -13.428], [-1.57, 4.97, -12.856], [5.518, 6.243, -12.171], [2.79, 3.625, -12.488], [-6.336, 3.873, -12.259], [0.639, 5.202, -11.586], [-4.373, 2.75, -11.015], [-1.426, 3.091, -10.945], [1.48, 6.616, -10.215], [3.112, 3.676, -10.275], [-1.654, 1.144, -10.326], [-6.199, 3.611, -10.072], [0.045, 3.998, -9.928], [-3.065, 3.734, -10.031], [-3.247, 5.558, -10.653], [3.234, 5.638, -10.224], [-2.029, 6.762, -9.872], [1.306, 2.683, -10.522], [-0.44, 7.43, -10.548], [-1.426, 1.013, -8.351], [-0.036, 3.841, -8.021], [-3.19, 3.683, -8.103], [3.271, 5.624, -7.858], [-3.312, 5.554, -7.449], [-4.821, 2.779, -7.467], [-1.591, 8.474, -7.475], [1.607, 2.812, -7.516], [-1.708, 6.554, -8.022], [-1.578, 2.769, -7.466], [-0.036, 5.698, -7.408], [3.232, 3.652, -8.184], [1.522, 6.571, -8.159], [-6.418, 3.729, -8.091], [-4.846, 2.799, -5.5], [-3.26, 5.608, -5.486], [-1.617, 2.786, -5.508], [0.002, 5.631, -5.45], [-0.004, 0.027, -5.515], [1.624, 2.813, -5.53], [3.257, 5.621, -5.695], [-6.464, 3.75, -4.901], [3.226, 3.792, -4.937], [-3.229, 3.738, -4.89], [-1.636, 6.564, -4.896], [-1.653, 0.912, -4.92], [0.0, 3.738, -4.901], [1.671, 6.526, -4.927], [-6.478, 3.74, -2.929], [3.239, 3.74, -2.929], [-3.239, 3.74, -2.929], [-1.619, 6.545, -2.929], [-1.619, 0.935, -2.929], [0.0, 3.74, -2.929], [1.619, 6.545, -2.929], [-4.858, 2.805, -2.296], [-3.239, 5.61, -2.296], [-1.619, 2.805, -2.296], [0.0, 5.61, -2.296], [0.0, 0.0, -2.296], [1.619, 2.805, -2.296], [3.239, 5.61, -2.296], [-4.858, 2.805, -0.316], [-3.239, 5.61, -0.316], [-1.619, 2.805, -0.316], [0.0, 5.61, -0.316], [0.0, 0.0, -0.316], [1.619, 2.805, -0.316], [3.239, 5.61, -0.316], [-6.478, 3.74, 0.316], [3.239, 3.74, 0.316], [-3.239, 3.74, 0.316], [-1.619, 6.545, 0.316], [-1.619, 0.935, 0.316], [0.0, 3.74, 0.316], [1.619, 6.545, 0.316], [-6.478, 3.74, 2.296], [3.239, 3.74, 2.296], [-3.239, 3.74, 2.296], [-1.619, 6.545, 2.296], [-1.619, 0.935, 2.296], [0.0, 3.74, 2.296], [1.619, 6.545, 2.296], [-4.858, 2.805, 2.929], [-3.239, 5.61, 2.929], [-1.619, 2.805, 2.929], [0.0, 5.61, 2.929], [0.0, 0.0, 2.929], [1.619, 2.805, 2.929], [3.239, 5.61, 2.929], [-4.848, 2.785, 4.91], [-3.243, 5.605, 4.911], [-1.629, 2.796, 4.904], [0.004, 5.623, 4.909], [0.005, -0.007, 4.902], [1.616, 2.811, 4.903], [3.217, 5.602, 4.91], [-6.468, 3.74, 5.505], [3.235, 3.735, 5.543], [-3.24, 3.735, 5.542], [-1.624, 6.542, 5.536], [-1.626, 0.918, 5.506], [-0.012, 3.744, 5.51], [1.616, 6.54, 5.584], [-6.435, 3.756, 7.467], [-1.621, 0.866, 7.47], [-0.052, 3.766, 7.475], [-1.626, 6.55, 7.517], [3.232, 3.73, 7.525], [-3.239, 3.729, 7.524], [1.614, 6.536, 7.593], [-1.622, 2.741, 8.097], [-8.051, 2.828, 8.101], [1.566, 2.825, 8.098], [-3.241, 5.601, 8.136], [3.248, 5.587, 8.18], [-4.858, 2.818, 8.178], [-0.03, 5.6, 8.181], [-1.642, 2.529, 10.028], [-7.887, 2.895, 10.036], [1.407, 2.942, 10.032], [-3.241, 5.598, 10.122], [3.246, 5.505, 10.182], [-4.78, 2.861, 10.181], [-0.118, 5.626, 10.183], [1.603, 6.532, 10.623], [-3.085, 3.707, 10.729], [-1.692, 6.685, 10.739], [-1.526, 0.722, 10.825], [3.145, 3.608, 10.747], [-6.36, 3.891, 10.831], [-0.211, 3.746, 10.851], [2.638, 2.305, 12.264], [5.485, 4.883, 12.285], [-1.767, 3.906, 12.277], [1.573, 6.511, 12.558], [0.753, 4.132, 13.415], [-6.539, 2.811, 13.415], [-2.438, 1.356, 13.424], [-3.267, 5.566, 13.748], [-0.043, 1.829, 14.303], [-0.776, 6.063, 14.343], [3.16, 4.671, 14.344], [-4.102, 3.175, 14.349], [2.404, 2.298, 15.112], [5.632, 5.08, 15.134], [-1.67, 3.72, 15.115], [1.593, 6.506, 15.242], [-3.277, 5.57, 16.247], [0.772, 4.148, 16.096], [-6.517, 2.781, 16.098], [-2.439, 1.367, 16.1], [-0.817, 6.045, 17.032], [3.196, 4.648, 17.02], [-4.086, 3.216, 17.044], [-0.027, 1.826, 17.011], [2.395, 2.299, 17.906], [-1.649, 3.697, 17.853], [5.633, 5.102, 17.9], [1.593, 6.503, 17.947], [-3.272, 5.553, 18.855], [0.76, 4.161, 18.799], [-6.512, 2.766, 18.802], [-2.459, 1.374, 18.808], [-0.026, 1.816, 19.752], [-4.111, 3.219, 19.775], [3.195, 4.634, 19.674], [-0.834, 6.056, 19.736], [2.391, 2.304, 20.668], [-1.666, 3.707, 20.514], [5.615, 5.095, 20.625], [1.588, 6.488, 20.683], [-2.455, 1.388, 21.523], [-6.517, 2.785, 21.519], [0.747, 4.141, 21.508], [-3.273, 5.548, 21.556]]}}], "notes_on_the_results": {"notes": ["in cell 1 one or more of the contact's atoms have at least four O neighbours, as in their oxide, which the mixed layer's thickness can miss; the barrier is that of this reacted interface", "at electron barriers under 0.37 eV the Fermi level is inside r²SCAN's own conduction band, whose electrons may hold the barrier up", "in its cell the two crystals have mixed, so the interface isn't abrupt: the barrier there is that of the mixed layer found, and not of the contact's own crystal and face, and the interface energy includes the heat of that reaction, as far as this thin cell and short search let it go", "the search could add or remove atoms at the chemical potentials given, as if from a reservoir, and the interface energy includes what that gained; had the two crystals been their only source, with pure elements left over, the same cells would give 0.64 J/m², or less if those elements reacted in turn"]}, "run_times": ["structure search with the learned potential PET-MAD (186 atoms): 511 s on 16 vCPUs (Intel Xeon).", "r²SCAN relaxation in our DFT code (186 atoms): 132 s on 16 vCPUs (AMD EPYC).", "r²SCAN single point in our DFT code (186 atoms): 1,511 s on 16 vCPUs (AMD EPYC)."]}